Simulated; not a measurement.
{"formula": "NbSe2", "space_group": "R3m", "property": "barrier to an atom's migration", "of": {"atom": "Se", "mechanism": "interstitial", "path": "the easiest"}, "method": {"name": "r²SCAN+rVV10 in a supercell, on paths from nudged elastic bands in the learned potential PET-OMat", "program": "The DFT code, with UPET 0.3.1 and ASE 3.30 for the paths", "known_error": ""}, "notes": ["The barrier is the least energy, above the lowest form of one isolated interstitial, at which the hops that were found join into an endless path. The energy to make the interstitial, its binding to other defects, and zero-point motion are left out.", "The supercell has 48 atoms and repeats every 10.3 Å, with the crystal's lattice held. The interstitial is neutral, since the crystal is a metal.", "The potential's own figures and the hops' lengths come from structures that the learned potential PET-OMat relaxed and DFT didn't. The potential was trained on PBE.", "Within one search, any second potential only recalculates the energies, with no atom moved, and its figures aren't given here.", "An element's sites are numbered in the order in which the structure lists them.", "The search follows a limited number of forms and hops, and can miss a lower path.", "Fixed settings of the search for hops, unless a run says otherwise: BFGS relaxes the defect's forms to 0.015 eV/Å or for 150 steps, whichever comes first. Each hop is first relaxed halfway along, in up to 5 of the roomiest ways past the atoms in between. Only hops that may bear on a barrier, and a few more, get a band, by one of those ways. Another way gets one only if its middle lies below that band's top, so a lower way can be missed. A band starts with 5 to 9 images between its ends, and has springs of 1 eV/Å² and the improved tangent. FIRE moves it to 0.3 eV/Å or for 25 steps, and then, with its top image climbing and looser limits for the others, to 0.04 eV/Å or for 80 steps. A band that passes a resting place is split there. A top image that hasn't settled is then moved on its own, by BFGS. A hop is given up if its ends relax to other places, if over 0.12 eV/Å is left on its top image, or if an atom jumps over 2.2 Å between images. In a larger cell BFGS relaxes each form and saddle to 0.01 eV/Å or for 110 steps, with a saddle kept from moving along its unstable mode, or along its band if none is found. It counts as lost there if its fastest atom's distance to one of its 4 nearest neighbours changes by over 0.3 Å. Any band still running 120 minutes into the search is stopped, and so is any relaxation at 180 minutes.", "Fixed settings of the denser bands in PET-OMat: up to 12 hops that still have no saddle, and may decide the easiest path or the barrier that was asked for, get such bands from two starts, and keep the lower. Those have 7 to 35 images between their ends, whatever number the run has set, and springs of 5 eV/Å². FIRE moves them whole for up to 250 steps, and only then do their top images climb, by BFGS. They are given up 220 minutes into the search, and in this potential the search's other two limits on time are 180 minutes longer than usual.", "Fixed settings of DFT's correction of a hop: it takes up to 10 quasi-Newton steps, which start from the potential's force constants and move no atom over 0.2 Å. They end once the next is predicted to change the energy by under 0.02 eV, or 0.06 after the last that is allowed, and that change is added. A saddle whose first forces reach 0.15 eV/Å (rms) is also tested by a step off it, if any step is left.", "The remaining notes are on the crystal's structure and ground state.", "r²SCAN+rVV10 can give a metal moments that are too large, or that the real one lacks, and can choose the wrong order."], "caution": "Some of these results are doubtful; see the notes after them.", "values": {"barrier_eV": 0.5, "path_crosses_the_crystal": "along a, or along a like direction in a separate row", "hops_calculated_in_DFT": [{"between": "form B and form B", "atoms_move_by_Å": [1.25, 1.24, 1.14], "saddle_above_the_lowest_form_eV": 0.5}, {"between": "form B and form C", "atoms_move_by_Å": [1.24, 1.16], "saddle_above_the_lowest_form_eV": 0.77}, {"between": "form A and form D", "atoms_move_by_Å": [1.49, 1.2], "saddle_above_the_lowest_form_eV": 0.78}], "neighbours_of_the_atom_that_moves_farthest": {"at_the_limiting_saddle": "2 Nb at 2.49 to 2.77 Å and 1 Se at 2.45 Å", "nearest_other_atom_there": "Se at 3.00 Å", "nearest_Nb_there_had_they_not_moved": "2.38 to 2.91 Å", "nearest_Nb_when_it_is_on_its_lattice_site": "3 at 2.61 Å"}, "by_the_learned_potential_alone": {"barrier_without_size_correction_eV": null, "energies_along_the_limiting_hop_without_size_correction_eV": [0.25, 0.33, 0.5, 0.6, 0.43, 0.29, 0.25], "limiting_hop_bows_by_Å": 0.0}}, "structure": {"cell": {"a": 3.473, "c": 19.38}, "sites": [["Nb", "3a", 0, 0, 0], ["Se", "3a", 0, 0, 0.2474], ["Se", "3a", 0, 0, 0.4196]], "relaxed_in": "r²SCAN+rVV10", "starting_structure": "a measured one from the Crystallography Open Database"}, "ground_state": {"method": "r²SCAN+rVV10", "program": "dft", "energy_above_hull_meV_per_atom": 0, "magnetic_order": "ferromagnetic", "kind_of_order_is_decided_in_this_method": false}, "notes_on_the_results": {"notes": ["As the potential relaxes it in this supercell, without DFT, the interstitial can rest in several forms. Form A is at (0.67, 0.33, 0.19), with 1 Nb at 2.67 Å and 6 Se at 2.53 to 2.94 Å. Form B, which is 0.25 eV higher, is a pair of Se atoms 2.33 Å apart, in place of one on a site of Se2. Form C, which is 0.61 eV higher, is at (0.21, 0.10, 0.15), with 1 Nb at 2.88 Å and 3 Se at 2.46 to 2.52 Å. Form D, which is 0.64 eV higher, is a pair of Se atoms 2.33 Å apart, in place of one on a site of Se1.", "The search found no way from form A onto the endless path that is as low as the path itself, whose forms lie about 0.3 eV or more above that one. That difference is part of the barrier, which therefore suits interstitials that have had time to settle among their forms. One that is already on the path moves more easily.", "The barrier isn't corrected for the strain between the defect and its periodic copies, which is often worth 0.1 eV. The potential's correction, from a cell of 192 atoms (17.3 Å), wasn't applied, since its energies shift there against each other by up to 0.23 eV, which is more than strain would explain, so the cell's size may matter more than usual. The potential's own barrier is about the same in both cells, at 0.60 and 0.56 eV.", "The supercell's net moment is 9.0 μB with the interstitial at rest, and 5.9 at the saddle. Each was started from one pattern of spins, and other states of the spins or orbitals, which weren't searched, could shift the barrier.", "On the potential's interstitial and saddle, r²SCAN+rVV10 found forces of 0.24 eV/Å (rms). Relaxing them in r²SCAN+rVV10 moved atoms by up to 0.22 Å. That took 2 steps for the interstitial and 5 steps for the saddle.", "Of 40 candidate hops, the potential has a finished band for 14. The search dropped 21 of the 40 beforehand, for lying over about 5 eV halfway or for sliding to another resting place. With no correction for the cell's size, it has the limiting hop's top at 0.60 eV. The lowest hops that this calculation left to the potential are one from form B to form B, in which 2 atoms move together, by 1.57 and 0.76 Å, with its top at 0.64 eV; one from form C to form C, of 1.09 Å along a, at 0.67 eV; one from form D to form D, in which the interstitial only turns in place, 2 atoms moving by 1.38 and 0.95 Å, at 0.72 eV. Those with no finished band include one from form A to form C, of 1.64 Å, whose roughly relaxed middle lies at 0.79 eV.", "No barrier is given for all three directions, since DFT didn't settle the saddle in 10 steps from the learned potential's structure.", "The potential's own barrier has no value, since the interstitial's forms shift against each other by 0.18 eV between supercells of 48 and 192 atoms. Taken as they stand, its energies give 0.60 eV in this supercell. PET-OMat takes no spins as input, and learned mostly from parallel ones.", "The remaining notes are on the crystal's structure and ground state.", "The magnetic order is undecided, since the lowest states are too close to rank with confidence.", "The gap depends on the order: in r²SCAN+rVV10 and on the same k-points, another state, with opposed spins and no net moment, has a gap of 0.26 eV."]}, "run_times": {"this_property": ["The learned potential PET-OMat, relaxations and nudged elastic bands for an interstitial's hops, then single points of the smaller cell in MACE-MPA-0 (49 atoms, at least 14 paths, minima and saddles relaxed again with 193 atoms): 38 min on 16 vCPUs (AMD EPYC).", "The learned potential PET-OMat, finite-difference Hessian to precondition DFT's steps, 4 runs (49 atoms): 20 to 27 s each on 4 vCPUs, summing to 92 s.", "r²SCAN+rVV10 single point, 15 runs (49 atoms, 54 k-points, spin-polarised): 1.9 to 9.3 min each on 16 vCPUs (AMD EPYC), summing to 71 min.", "r²SCAN+rVV10 single point, 3 runs (49 atoms, 54 k-points, spin-polarised): 3.8 to 4.1 min each on 16 vCPUs (AMD EPYC), summing to 12 min.", "Together these used 32 vCPU-hours."]}}